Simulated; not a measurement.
{"formula": "LaYCu2O2Se2", "space_group": "P4mm", "property": "piezoelectric response", "method": {"name": "r²SCAN, from the Berry phases and stresses of strained cells, the Born charges and the vibrations at Γ, at 0 K", "program": "dft", "known_error": "In our tests of r²SCAN on three crystals like wurtzite, d₃₃ was 2 to 20% from the measured one, and a soft crystal's coefficients, or those whose electrons' and atoms' parts largely cancel, can be much further off."}, "notes": ["The coefficients are the independent ones of one domain, in Voigt's notation, with x along a and y in the plane of a and b. e is for a held strain, and d for a free crystal. Both change sign in the inverted crystal.", "The remaining notes are on the crystal's structure and ground state.", "r²SCAN binds monovalent Cu in oxides too weakly against divalent Cu and the metal, by about 0.1 eV for each Cu atom in our test against measurement. So it makes Cu₂O unstable against CuO and Cu, though the real one is stable.", "r²SCAN puts Cu's and Ag's filled d levels too high, so such a compound's gap is typically 0.6 to 1.1 eV too narrow, and can close."], "structure": {"cell": {"a": 3.966, "c": 8.777}, "sites": [["La", "1a", 0, 0, 0], ["Y", "1b", 0.5, 0.5, 0.2681], ["Cu", "2c", 0.5, 0, 0.6329], ["O", "2c", 0.5, 0, 0.1476], ["Se", "1a", 0, 0, 0.461], ["Se", "1b", 0.5, 0.5, 0.8084]], "relaxed_in": "r²SCAN", "starting_structure": "a calculated one from the Open Quantum Materials Database"}, "values": {"largest_longitudinal_e_C_per_m2": 0.58, "largest_longitudinal_d_pC_per_N": 13.3, "largest_shear_d_pC_per_N": 33.7, "size_of_hydrostatic_d_pC_per_N": 1.5, "largest_longitudinal_g_mV_m_per_N": 70.6, "largest_thickness_coupling_k2_percent": 1.5, "largest_shear_thickness_coupling_k2_percent": 9.7, "largest_clamped_film_e31f_C_per_m2": 0.82, "largest_harvesting_figure_GPa": 3.7, "e_C_per_m2": {"e15": -0.62, "e31": -0.3, "e33": 0.03}, "d_pC_per_N": {"d15": -33.7, "d31": -2.0, "d33": 2.5}, "elastic_constants_GPa": {"C11": 178, "C12": 48.5, "C13": 58.4, "C33": 107, "C44": 18.3, "C66": 45.5}}, "ground_state": {"method": "r²SCAN", "program": "dft", "energy_above_hull_meV_per_atom": 19, "magnetic_order": "none"}, "notes_on_the_results": {"notes": ["The longitudinal e is largest in size along any direction 55° from c, at −0.58 C/m². Of that, −0.06 comes from the electrons with the atoms held, and −0.52 from the atoms' shifts, to which the vibration at 114 cm⁻¹ (60% Se and 30% Cu, by kinetic energy) gives −0.44.", "A plate's most nearly longitudinal thickness vibration has a coupling k² of up to 1.5%, with the plate's normal along (x, y, z) = (0.52, 0.52, 0.68). Along it, the static permittivity with the cell held is 18.9, and the stiffness against stretching is 116 GPa. A shear thickness vibration's k² is up to 9.7%, with the normal along any direction normal to c. Its motion is along (x, y, z) = (0.00, 0.00, 1.00) if the normal lies along x, with an e of 0.62 C/m² in size and a stiffness at zero field of 18.3 GPa. The static permittivity along that normal is 21.8.", "In a film that its substrate holds in the plane, the transverse coefficient e₃₁,f, which is the charge on its faces for a stretch in the plane, is up to 0.82 C/m² in size, with the film's normal along any direction 61° from c. With that normal, e₃₁,f is +0.82 C/m² for a stretch along (x, y, z) = (−0.49, 0.00, 0.87) if the normal lies between x and z, against +0.19 for one across that. Of the +0.82, +0.05 comes from the electrons with the atoms held, and +0.77 from the atoms' shifts, to which the vibration at 114 cm⁻¹ (60% Se and 30% Cu, by kinetic energy) gives +0.74. The harvesting figure e₃₁,f²/ε is up to 3.7 GPa, with the normal along any direction 58° from c, where the film's relative permittivity is 20.6.", "In size, the largest longitudinal d is 13.3 pC/N, along any direction 56° from c. The largest voltage coefficient g of a plate with electrodes on its faces, which is d over the free crystal's permittivity, both along its normal, is 70.6 mV m/N, along any direction 53° from c. The largest shear coefficient of any cut is 33.7 pC/N in size, with the field along any direction normal to c, and the shear in a plane that contains the field. The hydrostatic coefficient, which is the polarisation that an equal pressure on all sides gives, is 1.5 pC/N in size. For a field along the polar axis, in whichever sense gives the larger result, the least of the three principal strain coefficients is −2.0 pC/N."]}, "run_times": {"this_property": ["r²SCAN DFPT Γ-point phonons, permittivity and Born charges with their ground state (8 atoms, 100 k-points, 324-point k-mesh for the density and further k-points of its own for the field's response): 77 s on 16 vCPUs (Intel Xeon).", "r²SCAN single point with Berry-phase polarisation, 5 runs (8 atoms, 324 k-points): 43 to 75 s each on 4 vCPUs (Intel Xeon), summing to 5.3 min.", "Together these used 42 vCPU-minutes."]}}